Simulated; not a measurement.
{"material": "amorphous Si₅₄B₃₁P₁₅ oxide", "nominal_atomic_percent": {"B": 10.62, "O": 65.75, "P": 5.14, "Si": 18.49}, "how_its_cells_were_made": "The learned potential PET-MAD-S 1.6 cooled 6 melts of about 102 atoms (starting temperature 4200 to 4500 K) at 120 K/ps, with its pressure corrected to DFT's, to 45% of their starting temperature, and then to 300 K in a few ps. VASP, in r²SCAN+rVV10 without spin, then relaxed each glass's atoms and volume at 0 K. Springs kept the hot anions from pairing. So fast a quench leaves more disorder than a real glass has, and the composition may really crystallise or unmix.", "cell": "Number 2 of 6. One cell's values scatter about the glass's.", "atoms_in_the_cell": {"B": 11, "O": 67, "P": 5, "Si": 19}, "structure": {"method": "A learned potential's quench, last relaxed in r²SCAN+rVV10 by our DFT code.", "cubic_cell_side_angstrom": 11.294, "positions_angstrom": {"B": [[2.73, 7.65, 6.44], [0.41, 3.59, 1.32], [9.99, 2.23, 5.46], [7.84, 10.3, 10.38], [5.33, 1.77, 9.47], [9.03, 1.76, 0.98], [1.9, 3.41, 5.78], [4.97, 3.32, 5.47], [8.71, 0.32, 6.62], [8.89, 9.04, 2.76], [0.78, 10.62, 4.16]], "O": [[6.13, 9.27, 8.01], [11.26, 3.79, 8.71], [1.51, 7.24, 5.91], [2.6, 5.64, 1.28], [4.59, 9.19, 0.14], [0.44, 10.53, 5.47], [7.83, 1.23, 0.62], [0.91, 0.52, 3.54], [0.2, 4.85, 1.85], [0.63, 7.4, 1.87], [6.45, 7.54, 1.44], [2.85, 8.79, 7.18], [10.5, 2.43, 4.21], [10.12, 0.85, 0.99], [4.86, 2.17, 6.23], [11.03, 5.62, 5.03], [8.6, 6.74, 4.77], [9.23, 3.03, 1.4], [9.58, 10.66, 7.06], [2.5, 9.6, 9.69], [1.93, 4.97, 10.04], [5.04, 3.22, 4.1], [8.32, 6.57, 11.14], [6.22, 6.76, 6.9], [3.78, 6.86, 6.17], [8.01, 7.39, 8.6], [6.13, 0.88, 4.56], [0.9, 9.48, 3.39], [5.4, 1.55, 10.83], [7.14, 9.58, 11.29], [2.37, 0.11, 7.87], [10.26, 8.37, 5.97], [2.03, 2.35, 9.43], [5.19, 10.94, 6.53], [1.89, 5.98, 3.75], [0.1, 1.4, 8.01], [5.31, 0.7, 8.67], [2.13, 2.59, 6.84], [9.11, 2.36, 8.62], [0.34, 3.34, 11.27], [5.22, 3.05, 9.03], [1.73, 2.93, 4.53], [0.49, 9.53, 7.9], [8.88, 9.2, 4.11], [8.94, 7.89, 2.08], [1.95, 4.78, 5.99], [6.73, 3.54, 0.85], [7.44, 0.37, 6.97], [3.6, 0.47, 4.75], [10.42, 3.07, 6.5], [6.8, 5.08, 9.5], [5.06, 4.55, 6.01], [0.81, 2.57, 2.11], [7.85, 8.68, 6.23], [7.47, 2.94, 3.29], [5.62, 1.51, 2.08], [9.15, 1.22, 5.66], [9.25, 10.36, 10.77], [3.02, 7.25, 10.6], [2.28, 9.23, 1.02], [8.04, 5.4, 2.18], [4.43, 5.47, 8.34], [11.14, 9.84, 0.96], [7.47, 10.88, 9.28], [6.01, 7.41, 10.2], [4.44, 4.94, 10.83], [8.97, 10.27, 2.07]], "P": [[9.84, 10.62, 0.85], [4.84, 0.7, 5.51], [8.89, 8.07, 5.26], [10.41, 2.64, 8.02], [1.16, 5.88, 5.15]], "Si": [[6.32, 10.93, 7.93], [2.07, 9.82, 8.15], [6.34, 1.96, 0.72], [0.96, 8.98, 1.86], [4.87, 5.9, 6.84], [7.35, 6.56, 9.83], [6.07, 2.12, 3.5], [1.1, 3.61, 9.9], [10.84, 9.79, 6.6], [1.75, 1.57, 8.02], [1.3, 5.96, 2.21], [6.0, 8.45, 0.14], [7.0, 8.04, 7.47], [7.92, 6.81, 1.42], [5.24, 4.6, 9.45], [0.68, 2.11, 3.64], [7.89, 3.82, 1.97], [3.02, 5.7, 11.01], [3.09, 8.82, 10.97]]}}, "density": {"method": "The volume that VASP's r²SCAN+rVV10 gave after the learned potential's quench.", "known_error": "It was 4% from the measured density (root mean square) in 45 oxide glasses and dense films.", "g_per_cm3": 2.17}, "thermal_conductivity": {"method": "Calculated by the harmonic theory of Allen and Feldman, in r²SCAN+rVV10 without spin, by our plane-wave PAW DFT code. That relaxed the cell's atoms again at its volume, to 0.003 eV/Å, and found its force constants by perturbation theory, at 500 eV and Γ. They were interpolated to 4×4×4 wavevectors, with the long-ranged forces of the Born charges. A mode's diffusivity sums its couplings to the others by the heat flux, and we gave that sum's delta function a Gaussian's standard deviation of 1.6 meV, which is four spacings of the lower half of the modes. The modes have Bose–Einstein statistics, and the structure is frozen at every temperature. Anharmonicity, the long free paths of sound waves, any electrons' heat and a film's interfaces are left out.", "known_error": "It usually reads low, and it failed its check on films. For about 55 bulk oxide glasses at room temperature, it gave a median 0.8 of the measured value, and 0.65 to 1.1 for eight in ten. About a quarter of those were measured as diffusivities, which we multiplied by our own heat capacities. For 19 oxide and nitride films the median was 0.8 too, but that range was 0.5 to 1.6, and it predicted the changes between one laboratory's films no better than assuming none. In–Zn and In–Ga–Zn oxides read 0.45 to 0.75, and no oxide of Hf or Zr could be checked. Other temperatures are nearly unchecked, and the cold values can be much lower still, as Si₃N₄'s was at 100 K.", "at_300_k_w_per_m_k": 0.702, "along_x_y_and_z_at_300_k_w_per_m_k": [0.479, 0.788, 0.838], "by_temperature_w_per_m_k": {"100 K": 0.347, "150 K": 0.475, "200 K": 0.571, "250 K": 0.644, "300 K": 0.702, "400 K": 0.784, "500 K": 0.838, "600 K": 0.874}}, "dielectric_response": {"method": "Perturbation theory in r²SCAN+rVV10 by our DFT code, on a shifted 2×2×2 mesh, with the ions' part from the harmonic modes at Γ. One soft mode can dominate that part in a cell.", "known_error": "These weren't themselves checked against measurements. In 356 oxide cells both constants were a median 2% above those of a method in VASP, whose static constant erred by about 25% against measured oxides. That one was 1.6 to 1.8 times too high for five of nine films with much La or Zr, and only 0.4 to 0.6 of the four highest measured constants, those of Nb₂O₅, SrTa₂O₆, LaLuO₃ and a bismuth borate.", "electronic_dielectric_constant": 2.16, "static_dielectric_constant": 3.76, "mean_born_charges_e": {"B": 2.27, "O": -1.54, "P": 3.31, "Si": 3.26}}, "run_times": ["r²SCAN+rVV10 relaxation, perturbation theory with a field and Allen–Feldman sums in our DFT code (102 atoms): 488 s on 16 vCPUs (AMD EPYC)."]}